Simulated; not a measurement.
{"formula": "Rb", "space_group": "Im-3m", "property": "the elastic constants, and the bulk, shear and Young's moduli", "method": {"name": "small strains, starting from the crystal as relaxed in r²SCAN+D4", "program": "our DFT code", "run_in": "r²SCAN+D4", "as_run": ["Our DFT code strained the relaxed crystal, in r²SCAN+D4."], "in_general": "The cell is strained slightly along each independent direction, its atoms are relaxed, and the elastic constants are read from the stresses, in the ground state's own method and magnetic order. The moduli are Hill's means for a dense polycrystal at 0 K. They say how a perfect crystal gives at first, and nothing of when it yields or breaks. Our DFT code, VASP or ABINIT gives the forces and stresses, and our own scripts fit the constants to them. Outside our DFT code they also relax the atoms, and they correct VASP's stress for its cutoff."}, "notes": ["Our DFT code strained the relaxed crystal, in r²SCAN+D4."], "caution": "Some of these results are doubtful; see the notes after them.", "values": {"bulk_modulus_in_GPa": 3, "shear_modulus_in_GPa": 1, "Young's_modulus_in_GPa": 3}, "structure": {"cell": {"a": 5.721}, "sites": [["Rb", "2a", 0, 0, 0]], "relaxed_in": "r²SCAN+D4", "starting_structure": "a measured one from the Crystallography Open Database"}, "notes_on_the_results": {"notes": ["Elastic constants in GPa (atoms relaxed under strains of about 2%): C₁₁ = 3.1, C₁₂ = 2.5, C₄₄ = 1.9.", "A polycrystal, by Hill's mean: bulk modulus 2.7 GPa, shear modulus 1.0 GPa, Young's modulus 2.6 GPa, Poisson's ratio 0.34. The crystal is so anisotropic that the mean is only a rough guide, since Reuss's and Voigt's bounds put the shear modulus between 0.7 and 1.3 GPa.", "A scan of these strained cells with the program dftd4 found no sharp step in D4."]}, "run_times": {"this_calculation": ["Our DFT code, r²SCAN+D4 relaxation in a fixed cell for the elastic constants, 2 runs (1 atom, 17×17×17 k-mesh, 1 step): 5 to 8 s each on 16 vCPUs (AMD EPYC).", "Our DFT code, r²SCAN+D4 relaxation in a fixed cell for the elastic constants (1 atom, 17×17×17 k-mesh, 1 step): 3 s on 4 vCPUs (AMD EPYC).", "dftd4, D4 dispersion coefficients under strain (1 atom): 1 s on 4 vCPUs (AMD EPYC).", "Together these used 3.7 vCPU-minutes."]}}